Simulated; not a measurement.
{"material": "Pd(001) on Pt₂Si(112) (ThH₂ structure)", "family": "metal films on silicides and a germanide", "design": {"metal": "Pd(001)", "substrate": "Pt2Si(112)"}, "interface": "Pd(001) on Pt₂Si(112) (ThH₂ structure)", "metal_structure": "fcc", "model": "A clean film on a clean face, at 0 K. It is strained to a common cell with at least six of its atoms to a layer, and never to a smaller one or a multiple of that, even where the two lattices match, so it usually meets the face at many different sites. The work of adhesion is the work to part them, or twice the metal's surface energy if that is less. The contact angle follows from it by the Young–Dupré equation.", "method": "r²SCAN+rVV10 with PAW at 450 eV, in the DFT code. The learned potential PET-MAD searched for the face's reconstruction and the film's placing, and DFT relaxed the lowest that it found, with the ceramic's lower half held and the film's outer layers rigid. There is no dipole correction. Each material's crystal and surface energy, and an insulator's band edges, were calculated once beforehand, and aren't among this design's timed runs.", "check_against_measurements": {"summary": "No measurement of wetting was found for these crystals, so the values are unchecked. On insulating oxides and halides, the same method's changes were 0.73 J/m² off, against 0.84 for predicting none.", "properties": {}}, "caution": "Some of these results are doubtful; see the notes after them.", "work_of_adhesion_J_per_m2": 3.66, "work_to_part_J_per_m2": 3.66, "work_to_part_before_sides_relax_J_per_m2": 3.95, "work_to_part_by_PET_MAD_J_per_m2": 3.11, "given_back_as_sides_relax_J_per_m2": {"film": 0.23, "ceramic": 0.06}, "contact_angle_degrees": 42, "metal_surface_energy_J_per_m2": 2.1, "ceramic_surface_energy_mean_of_both_faces_J_per_m2": 1.81, "first_layer_above_highest_ceramic_atom_angstrom": 1.9, "first_layer_to_nearest_ceramic_atom": {"Pd–Si": {"least_angstrom": 2.34, "mean_angstrom": 2.83, "film_atoms": 6, "film_atoms_near_the_least": 4, "near_means_within_angstrom": 0.35}, "Pd–Pt": {"least_angstrom": 2.75, "mean_angstrom": 2.76, "film_atoms": 6, "film_atoms_near_the_least": 6, "near_means_within_angstrom": 0.35}}, "in_the_top_angstrom_of_a_cell_of_the_bare_face": "1 Si and 2 Pt", "area_angstrom2": 45.3, "film_principal_strains": [0.011, -0.0147], "angle_as_laid_between_film_shortest_in_plane_bond_and_face_shortest_repeat_degrees": 0.0, "k_mesh": [5, 3, 1], "crystals": ["Pt₂Si is indexed in I4/mmm, with a = 3.935 Å, c = 5.933 Å, as DFT relaxed it. It started from the Crystallography Open Database's entry 1539010, which PET-MAD relaxed first."], "structure_relaxed_by_PET_MAD": {"cell_angstrom": [[-5.564, 0.0, 0.0], [0.0, -8.134, 0.0], [0.0, 0.0, 27.245]], "elements": ["Si", "Si", "Pt", "Pt", "Pt", "Pt", "Si", "Si", "Pt", "Pt", "Pt", "Pt", "Si", "Si", "Pt", "Pt", "Pt", "Pt", "Pt", "Pt", "Pt", "Pt", "Si", "Si", "Pt", "Pt", "Pt", "Pt", "Si", "Si", "Pd", "Pd", "Pd", "Pd", "Pd", "Pd", "Pd", "Pd", "Pd", "Pd", "Pd", "Pd", "Pd", "Pd", "Pd", "Pd", "Pd", "Pd", "Pd", "Pd", "Pd", "Pd", "Pd", "Pd"], "positions_angstrom": [[-2.785, -1.645, 5.5], [-2.785, -5.712, 5.5], [-4.129, -3.678, 5.642], [-4.129, -7.745, 5.642], [-1.443, -3.678, 5.645], [-1.443, -7.745, 5.645], [-0.001, -3.677, 7.542], [-0.001, -7.744, 7.542], [-1.387, -1.644, 7.583], [-1.387, -5.711, 7.583], [-4.179, -1.644, 7.583], [-4.179, -5.71, 7.583], [-2.782, -1.643, 9.574], [-2.782, -5.71, 9.574], [-4.173, -3.676, 9.574], [-4.173, -7.743, 9.574], [-1.391, -3.676, 9.574], [-1.391, -7.743, 9.574], [-1.391, -1.642, 11.556], [-1.406, -5.71, 11.628], [-4.177, -1.644, 11.556], [-4.162, -5.71, 11.627], [-0.001, -3.69, 11.62], [-0.0, -7.727, 11.62], [-4.185, -3.655, 13.573], [-4.183, -7.765, 13.573], [-1.383, -3.655, 13.572], [-1.381, -7.766, 13.573], [-2.785, -1.643, 13.635], [-2.782, -5.708, 13.82], [-5.566, -4.328, 15.852], [-6.927, -1.641, 15.484], [-5.567, -7.095, 15.854], [-8.349, -4.337, 15.842], [-9.779, -1.643, 15.484], [-8.349, -7.084, 15.842], [-6.956, -5.71, 17.819], [-6.96, -2.986, 17.832], [-6.96, -0.3, 17.836], [-4.181, -5.711, 17.818], [-4.174, -2.988, 17.834], [-4.174, -0.3, 17.836], [-5.569, -4.355, 19.799], [-5.569, -1.644, 19.799], [-5.569, -7.067, 19.799], [-8.351, -4.355, 19.799], [-8.351, -1.644, 19.799], [-8.351, -7.067, 19.799], [-6.96, -5.711, 21.745], [-6.96, -3.0, 21.745], [-6.96, -0.288, 21.745], [-4.178, -5.711, 21.745], [-4.178, -3.0, 21.745], [-4.178, -0.288, 21.745]]}, "structure_relaxed_by_DFT": {"cell_angstrom": [[-5.564, 0.0, 0.0], [0.0, -8.134, 0.0], [0.0, 0.0, 27.245]], "elements": ["Si", "Si", "Pt", "Pt", "Pt", "Pt", "Si", "Si", "Pt", "Pt", "Pt", "Pt", "Si", "Si", "Pt", "Pt", "Pt", "Pt", "Pt", "Pt", "Pt", "Pt", "Si", "Si", "Pt", "Pt", "Pt", "Pt", "Si", "Si", "Pd", "Pd", "Pd", "Pd", "Pd", "Pd", "Pd", "Pd", "Pd", "Pd", "Pd", "Pd", "Pd", "Pd", "Pd", "Pd", "Pd", "Pd", "Pd", "Pd", "Pd", "Pd", "Pd", "Pd"], "positions_angstrom": [[-2.785, -1.645, 5.5], [-2.785, -5.712, 5.5], [-4.129, -3.678, 5.642], [-4.129, -7.745, 5.642], [-1.443, -3.678, 5.645], [-1.443, -7.745, 5.645], [-0.001, -3.677, 7.542], [-0.001, -7.744, 7.542], [-1.387, -1.644, 7.583], [-1.387, -5.711, 7.583], [-4.179, -1.644, 7.583], [-4.179, -5.71, 7.583], [-2.782, -1.643, 9.574], [-2.782, -5.71, 9.574], [-4.173, -3.676, 9.574], [-4.173, -7.743, 9.574], [-1.391, -3.676, 9.574], [-1.391, -7.743, 9.574], [-1.387, -1.643, 11.549], [-1.407, -5.71, 11.598], [-4.18, -1.643, 11.549], [-4.16, -5.71, 11.597], [-0.001, -3.695, 11.593], [-0.001, -7.726, 11.593], [-4.181, -3.673, 13.539], [-4.181, -7.749, 13.539], [-1.387, -3.672, 13.539], [-1.387, -7.748, 13.539], [-2.784, -1.644, 13.576], [-2.784, -5.711, 13.787], [-5.567, -4.337, 15.82], [-6.923, -1.644, 15.426], [-5.568, -7.086, 15.82], [-8.35, -4.336, 15.816], [-9.777, -1.644, 15.425], [-8.35, -7.086, 15.816], [-6.954, -5.711, 17.765], [-6.959, -2.981, 17.78], [-6.959, -0.308, 17.78], [-4.182, -5.711, 17.765], [-4.177, -2.98, 17.78], [-4.176, -0.308, 17.78], [-5.568, -4.355, 19.726], [-5.568, -1.644, 19.726], [-5.568, -7.066, 19.726], [-8.35, -4.355, 19.726], [-8.35, -1.644, 19.726], [-8.35, -7.066, 19.726], [-6.959, -5.711, 21.672], [-6.959, -2.999, 21.672], [-6.959, -0.288, 21.672], [-4.176, -5.711, 21.672], [-4.176, -2.999, 21.672], [-4.176, -0.288, 21.672]]}, "notes_on_the_results": {"warnings": ["The first layer's atoms have moved sideways against one another by 0.7 Å in rms, so that layer has turned or rearranged under the rest of the film, and the results are for that structure. In PET-MAD this placing takes 3.11 J/m² to part, against a median of 3.03 for all 16.", "Relaxed from where they part, the two sides would give 3.85 J/m². The work to part is less, since a side lies lower when it's relaxed as it was first made."]}, "run_times": ["search of a film's placings with PET-MAD (54 atoms): 47 s on 16 vCPUs (AMD EPYC).", "r²SCAN+rVV10 relaxation of a slab, 5 runs (24 to 54 atoms): 32 to 233 s each on 16 vCPUs (AMD EPYC, Intel Xeon)."]}